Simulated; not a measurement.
{"formula": "CaPdAgGe2", "space_group": "I-4m2", "property": "orbital make-up of the electronic states", "method": {"name": "r²SCAN, with Löwdin's projections of the states", "program": "our DFT code", "known_error": "In our tests on 61 crystals, our DFT code and VASP agreed within 0.05 eV on a centre and 1 point on a share nine times in ten, but another choice of orbitals often changes a share by 10 to 60% of itself, and typically moves a centre by 0.1 eV, or by 0.3 for an early metal's d and 0.7 for a metal's p."}, "notes": ["Our DFT code projects the states on free atoms' orbitals, made orthogonal by Löwdin's method, and our own script averages over energy, so counts and shares are approximate.", "A shell's centre is the mean energy of the middle 80% of its filled states, over all its element's atoms, and its marks are the means around their 10% and 90% points. Its count includes its share of the bonds, so a formally empty shell has one too.", "Energies are from the Fermi level, and states are counted down to −12 eV, or −17 for Ge 4s and Ge 4p. A shell may have gaps between its marks, so its centre is a mean and needn't be a level. Weight in a distant band can pull a mark far out, and the centre too.", "Densities of states are of both spins, and are converged to about 5%, except beside narrow peaks and in dips. Those at the Fermi level are averaged over about 0.1 eV, so beside a steep edge they take in its tail.", "The rest of the states lies in shells that aren't named, such as most elements' outer s, or in no orbital, as between the atoms. Most metals' empty p shells aren't projected on, so their neighbours' counts and shares take in part of that weight.", "The empty d shell of Ca is projected on for the shares, and not for the counts.", "The d shell of Ca is wide enough to take in part of the neighbours' states, so its weight at the Fermi level can be too high."], "values": {"filled_shells": {"Pd 4d": {"electrons_per_atom": 9.4, "centre_eV": -3.21, "lower_mark_eV": -4.6, "upper_mark_eV": -1.5}, "Ag 4d": {"electrons_per_atom": 9.7, "centre_eV": -5.47, "lower_mark_eV": -6.2, "upper_mark_eV": -3.9}, "Ge 4s": {"electrons_per_atom": 1.5, "centre_eV": -8.9, "lower_mark_eV": -10.7, "upper_mark_eV": -2.8}, "Ge 4p": {"electrons_per_atom": 3.3, "centre_eV": -3.07, "lower_mark_eV": -6.5, "upper_mark_eV": -0.5}}, "states_at_the_fermi_level_per_eV_per_atom": 0.42, "mean_states_per_eV_per_atom_in_ranges_from_the_fermi_level": {"−1.5 to 0 eV": 0.5, "−0.3 to 0 eV": 0.45, "0 to 0.3 eV": 0.38, "0 to 1.5 eV": 0.29}, "shares_at_the_fermi_level_percent": {"Ge 4p": 47, "Ca 3d": 17, "Pd 4d": 17, "Ag 4d": 5, "Ge 4s": 5, "the rest": 9}, "states_at_the_fermi_level_per_eV_per_atom_of_its_element": {"Ca 3d": 0.37, "Pd 4d": 0.37, "Ag 4d": 0.11, "Ge 4s": 0.05, "Ge 4p": 0.5}}, "structure": {"cell": {"a": 4.33, "c": 10.39}, "sites": [["Ca", "2a", 0, 0, 0], ["Pd", "2c", 0, 0.5, 0.25], ["Ag", "2d", 0, 0.5, 0.75], ["Ge", "4e", 0, 0, 0.3826]], "relaxed_in": "r²SCAN", "starting_structure": "a calculated one from the Alexandria database"}, "ground_state": {"method": "r²SCAN", "program": "our DFT code", "energy_above_hull_meV_per_atom": 44, "magnetic_order": "none"}, "notes_on_the_results": {"notes": ["Within 1.5 eV of the Fermi level the density of states, per eV and atom and averaged over about 0.1 eV, is highest (0.56) at −1.45 eV. It stays above half of that from −2.03 to +0.83 eV, which reaches beyond those 1.5 eV. Within 1.5 eV of the Fermi level it is lowest (0.19) at the upper end of that range."]}, "run_times": {"this_property": ["Our DFT code, r²SCAN single point with density of states, 2 runs (5 atoms, 9×9×9 k-mesh, 17×17×17 k-mesh for the density of states): 56 s each on 4 vCPUs (AMD EPYC).", "Of these, the runs added for the analysis of the shells (methods run: r²SCAN) used 3.7 vCPU-minutes.", "Of these, the runs added for the analysis of the Fermi level (methods run: r²SCAN) used 3.7 vCPU-minutes.", "A calculation may also rest on runs that weren't added for it."]}}